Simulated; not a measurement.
{"formula": "MoPd2Au", "space_group": "P4/mmm", "property": "Mössbauer parameters", "of": {"nucleus": "197Au"}, "method": {"name": "r²SCAN", "program": "dft", "known_error": "Those of linear gold(I) were 11 to 38% too small, and those of square-planar gold(III) up to 1.9 mm/s off, most of all where the measured one is near zero."}, "notes": ["Spin–orbit coupling is left out, which can move the gradients at and beside Au. In our tests it moved some heavy elements' by next to nothing, and Bi's in Bi₂Se₃ by over half."], "structure": {"cell": {"a": 2.769, "c": 8.123}, "sites": [["Mo", "1a", 0, 0, 0], ["Pd", "2h", 0.5, 0.5, 0.2358], ["Au", "1b", 0, 0, 0.5]], "relaxed_in": "r²SCAN", "starting_structure": "a calculated one from the Open Quantum Materials Database"}, "values": {"sites": {"Au": {"isomer_shift_mm_per_s": null, "quadrupole_splitting_mm_per_s": 1.12, "Vzz_1e21_V_per_m2": 10.6, "asymmetry": 0, "Vzz_axis": "along c"}}}, "ground_state": {"method": "r²SCAN", "program": "dft", "energy_above_hull_meV_per_atom": 0, "magnetic_order": "none"}, "notes_on_the_results": {"notes": ["The parameters are for atoms at rest. Velocities are for the γ ray of 77.3 keV. The splitting has the sign of eQVzz, for the ground level's tabulated quadrupole moment Q of +547 mb (Stone, IAEA, INDC(NDS)-0833, 2021).", "At Au the isomer shift comes out as +1.10 mm/s.", "By Löwdin's projections in the DFT code, Au's d orbitals hold 9.73 electrons, and dxy + dx²−y² − (dxz + dyz)/2 − dz² is −0.01, with z along the axis of Vzz. These counts move charge from anions to cations, so they compare only between sites with like neighbours, and to about 0.03 electron. A positive imbalance makes Vzz more positive, but uneven p orbitals, which aren't counted, often outweigh it.", "The isomer shift is against a source in Pt, from the density at the nucleus by a straight line that is fitted to the measured shifts of 12 sites. It misses those by nearly a fifth of their range, so the shift isn't given as a value."]}, "run_times": {"this_property": ["r²SCAN single point with electric field gradients (4 atoms, 15,876 k-points): 1.8 min on 4 vCPUs (Intel Xeon).", "r²SCAN single point with electric field gradients on a coarser k-mesh as a check (4 atoms, 6,174 k-points): 31 s on 4 vCPUs (Intel Xeon).", "r²SCAN single point (4 atoms, 3,380 k-points): 23 s on 4 vCPUs (AMD EPYC).", "Together these used 11 vCPU-minutes."]}}